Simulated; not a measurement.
{"formula": "Eu3Ni6Si2", "space_group": "Im-3m", "property": "orbital make-up of the electronic states", "method": {"name": "r²SCAN, with Löwdin's projections of the states", "program": "our DFT code", "known_error": "In our tests on 61 crystals, our DFT code and VASP agreed within 0.05 eV on a centre and 1 point on a share nine times in ten, but another choice of orbitals often changes a share by 10 to 60% of itself, and typically moves a centre by 0.1 eV, or by 0.3 for an early metal's d and 0.7 for a metal's p."}, "notes": ["Our DFT code projects the states on free atoms' orbitals, made orthogonal by Löwdin's method, and our own script averages over energy, so counts and shares are approximate.", "A shell's centre is the mean energy of the middle 80% of its filled states, over all its element's atoms, and its marks are the means around their 10% and 90% points. Its count includes its share of the bonds, so a formally empty shell has one too.", "Energies are from the Fermi level, and states are counted down to −12 eV, or −17 for Eu 5d and Si 3p. A shell may have gaps between its marks, so its centre is a mean and needn't be a level. Weight in a distant band can pull a mark far out, and the centre too.", "Densities of states are of both spins, and are converged to about 5%, except beside narrow peaks and in dips. Those at the Fermi level are averaged over about 0.1 eV, so beside a steep edge they take in its tail.", "The rest of the states lies in shells that aren't named, such as most elements' outer s, or in no orbital, as between the atoms. Most metals' empty p shells aren't projected on, so their neighbours' counts and shares take in part of that weight.", "The d shell of Eu is wide enough to take in part of the neighbours' states, so its weight in the filled states and at the Fermi level can be too high.", "These states are calculated without spin–orbit coupling, which would split Eu 4f.", "The remaining notes are on the crystal's structure and ground state.", "r²SCAN puts Eu's filled 4f levels too high, which narrows the gap of a compound of divalent Eu or closes it, and its volume can be 5% too small. It also binds trivalent Eu too weakly, by about 0.6 eV for each Eu atom beyond its usual error, in our test against measurement.", "r²SCAN can choose the wrong magnetic order in a metal."], "values": {"filled_shells": {"Eu 5d": {"electrons_per_atom": 2.1, "centre_eV": -2.77, "lower_mark_eV": -7.0, "upper_mark_eV": -0.6}, "Eu 4f": {"electrons_per_atom": 6.7, "centre_eV": -0.46, "lower_mark_eV": -0.8, "upper_mark_eV": -0.2}, "Ni 3d": {"electrons_per_atom": 8.9, "centre_eV": -1.93, "lower_mark_eV": -3.3, "upper_mark_eV": -0.9}, "Si 3p": {"electrons_per_atom": 2.9, "centre_eV": -3.62, "lower_mark_eV": -5.4, "upper_mark_eV": -0.9}}, "states_at_the_fermi_level_per_eV_per_atom": 0.63, "mean_states_per_eV_per_atom_in_ranges_from_the_fermi_level": {"−1.5 to 0 eV": 2.51, "−0.3 to 0 eV": 1.65, "0 to 0.3 eV": 0.72, "0 to 1.5 eV": 0.58}, "shares_at_the_fermi_level_percent": {"Eu 4f": 33, "Ni 3d": 30, "Eu 5d": 15, "Si 3p": 13, "the rest": 8}, "states_at_the_fermi_level_per_eV_per_atom_of_its_element": {"Eu 5d": 0.35, "Eu 4f": 0.76, "Ni 3d": 0.34, "Si 3p": 0.45}}, "structure": {"cell": {"a": 8.844}, "sites": [["Eu", "12e", 0.286, 0, 0], ["Ni", "24h", 0, 0.3277, 0.3277], ["Si", "8c", 0.25, 0.25, 0.25]], "relaxed_in": "r²SCAN", "starting_structure": "a calculated one from the Materials Project"}, "ground_state": {"method": "r²SCAN", "program": "our DFT code", "energy_above_hull_meV_per_atom": 57, "magnetic_order": "antiferromagnetic"}, "notes_on_the_results": {"notes": ["Within 1.5 eV of the Fermi level the density of states, per eV and atom and averaged over about 0.1 eV, is highest (4.85) at −0.55 eV. It stays above half of that from −0.68 to −0.23 eV. Within 1.5 eV of the Fermi level it is lowest (0.20) at +1.35 eV."]}, "run_times": {"this_property": ["Our DFT code, r²SCAN single point with density of states (44 atoms, 4×4×4 k-mesh, 8×8×8 k-mesh for the density of states, spin-polarised): 2.6 min on 16 vCPUs (AMD EPYC)."]}}